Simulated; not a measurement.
{"formula": "Au3Zn2In2", "space_group": "C2/m", "property": "Bader charges", "method": {"name": "r²SCAN, with Bader's analysis of the density", "program": "our DFT code", "known_error": "In our tests on over 100 crystals, our DFT code's and VASP's mean charges of an element differed by 0.01 e in the median, and by about 0.3 e at most, in perchlorates, where our DFT code's match a calculation with all the electrons."}, "notes": ["Sites are numbered by element in the order of the structure's list, and are given only where an element's atoms differ by 0.05 e or more.", "A Bader charge is not an oxidation state: in a salt it's usually smaller, and in an alloy it also counts how the atoms share the space.", "Our own script averages the atoms' charges, and gives any maximum of the density on a bond between two like atoms of a non-metal or metalloid to those atoms.", "Electrons between the atoms, as in an electride, count as an atom's unless the density has a maximum there.", "The values leave out spin–orbit coupling."], "structure": {"cell": {"a": 7.567, "b": 4.633, "c": 7.856, "beta": 102.84}, "sites": [["Au", "2a", 0, 0, 0], ["Au", "4i", 0.2332, 0, 0.756], ["Zn", "4i", 0.3815, 0, 0.1151], ["In", "4i", 0.1459, 0, 0.3827]], "relaxed_in": "r²SCAN", "starting_structure": "a calculated one from the Alexandria database"}, "values": {"mean_charges_e": {"Au": -0.78, "Zn": 0.53, "In": 0.63}, "charges_of_unlike_sites_e": {"Au1": -0.58, "Au2": -0.87}, "mean_basin_volumes_Å3": {"Au": 22.4, "Zn": 13.0, "In": 20.4}}, "ground_state": {"method": "r²SCAN", "program": "our DFT code", "energy_above_hull_meV_per_atom": 72, "magnetic_order": "none"}, "run_times": {"this_property": ["Our DFT code, r²SCAN single point with Bader charges (7 atoms, 675 k-points): 14 s on 16 vCPUs (AMD EPYC)."]}}